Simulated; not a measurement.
{"formula": "MgF2", "space_group": "P4_2/mnm", "property": "point defect", "of": {"defect": "O on F's site"}, "method": {"name": "r²SCAN supercell at one k-point, searched from several starting structures in PBEsol, relaxed in VASP, given its energies by single points in our DFT code, corrected for its size, and set against HSE06's band edges", "program": "VASP 6.6.1 for the supercells' structures, with our DFT code for their energies, our DFT code for the band edges and the permittivity, and pydefect 0.10.1 for the correction", "known_error": "Twenty-four acceptors' levels were 0.26 eV from measured ones on average, and mostly too deep; formation energies were 0.5 eV off for Schottky and Frenkel pairs, nearly all in halides, and a like calculation of neutral oxygen vacancies was 0.8 eV off. All those tests but the oxygen vacancies' had VASP's energies for the supercells, and not our DFT code's. The cells weren't relaxed again in our DFT code, which would usually change the energies only slightly. A capture's relaxation and emission peak are more sensitive to that."}, "notes": ["Charges from +1 to −1 were calculated, in a supercell of 78 atoms whose images lie 9.7 Å apart. There, at one mean-value k-point, away from Γ, VASP relaxed eleven defect structures with PBEsol, and then, with r²SCAN, the best at each charge that the defect held. A relaxation stops, often at its first step in the second functional, once it is predicted to gain under 4 meV more in the first or 8 meV in the second, and that gain is counted. One that runs out of steps may have up to 50 meV left. The size correction (after Kumagai and Oba) uses a static permittivity of 4.6 to 5.4 by axis.", "The remaining notes are on the crystal's structure and ground state.", "The gap of a halide in r²SCAN is typically 25 to 35% too narrow, by our tests."], "caution": "Some of these results are doubtful; see the notes after them.", "values": {"host_band_gap_eV": 9.47, "stable_charges": [1, 0, -1], "transition_levels": [{"charges": "+1/0", "above_valence_band_eV": 1.35, "below_conduction_band_eV": 8.12}, {"charges": "0/-1", "above_valence_band_eV": 5.12, "below_conduction_band_eV": 4.35}], "formation_energy_with_fermi_level_at_valence_band_top_eV": {"+1": null, "0": 1.73, "-1": 6.84}, "formation_energy_with_fermi_level_in_mid_gap_eV": 1.73, "growth_for_these_energies": {"favours_the_defect": "most", "chemical_potentials_from_elements_at_0_K_eV": {"O": -1.1, "F": -3.33}, "in_equilibrium_with": ["O₂ gas at 1000 K and 1 bar", "solid MgO from the Materials Project"]}, "unpaired_electrons": {"+1": null, "0": 1, "-1": 0}, "capture_of_a_carrier": {"charge_before": -1, "captures": "hole", "zero_phonon_line_eV": 5.12, "relaxation_energy_eV": 1.76, "mean_phonon_energy_meV": 62, "huang_rhys_factor": 28.2, "classical_barrier_to_nonradiative_capture_eV": 1.6, "emission_peak_if_radiative_eV": 3.36, "emission_width_at_300_K_eV": 0.85}}, "structure": {"cell": {"a": 4.622, "c": 3.046}, "sites": [["Mg", "2a", 0, 0, 0], ["F", "4f", 0.303, 0.303, 0]], "relaxed_in": "r²SCAN", "starting_structure": "a calculated one from the Materials Project"}, "ground_state": {"method": "r²SCAN", "program": "our DFT code", "energy_above_hull_meV_per_atom": 0, "magnetic_order": "none"}, "notes_on_the_results": {"notes": ["Aligned by the mean electrostatic potential, HSE06's valence-band top lies 1.12 eV below r²SCAN's, and its conduction-band bottom 0.31 eV above r²SCAN's, whose gap is 8.04 eV with the supercell's settings. Unless it is said below, a deep level stays put while those edges move, so its depth changes by that edge's shift.", "The formation energies and levels are from single points in our DFT code with r²SCAN, at the same k-point, on the structures that VASP relaxed: the perfect cell's and the defect's at charges of +1, 0 and −1. The elements' energies are our DFT code's too, as the chemical potentials are. The structures, the spins, the orbitals that decide which states count and the relaxation that follows a capture are VASP's. So are r²SCAN's own gap and band edges above, and the energy by which the perfect crystal traps a carrier, which therefore compares only roughly with the energies here.", "At a charge of −1, it has 3 Mg at 1.88 Å, where F had 3 Mg at 1.99 Å. At a charge of 0, with one unpaired electron and 92% of the atoms' spin on one O, it has 3 Mg at 2.03 Å, where F had 3 Mg at 1.99 Å. At a charge of +1, with two unpaired electrons and 84% of the atoms' spin on one O, it has 3 Mg at 2.09 to 2.39 Å, where F had 3 Mg at 1.99 Å.", "At a charge of −1 the defect can capture a hole from the valence-band top, which frees 5.12 eV. The atoms then move, by 1.9 amu^½ Å in mass-weighted distance, and give 1.76 eV to phonons, so the emission peaks at 3.36 eV. Of that relaxation, 0.68 eV is the correction for the cell's size, mostly for the ions' polarisation beyond it. The motion and its forces are only those within the cell. By the forces that set off that motion, the phonons' mean energy is 62 meV, and so the Huang–Rhys factor is 28. That makes the band 0.78 eV wide at half its height in the cold, and 0.85 eV at 300 K. The two states' parabolas cross 1.6 eV up, which is the classical barrier to capture without light. Any error in HSE06's gap passes into these energies. Stiff modes rule the phonons' mean energy, so the Huang–Rhys factor is a lower bound. The hole is taken from its band's edge, though by this method it first traps itself in this crystal, by 1.42 eV, which would lower the zero-phonon line by as much. In our tests in GaN, this method's emission peaks were 0.15 to 0.9 eV too low.", "F₂ and O₂ are taken as no richer than at 1000 K and 1 bar, and all else is at 0 K. With the Fermi level less than 2.63 eV below the conduction-band bottom its energy is below zero, so it would form until it had pushed the Fermi level back.", "By this method, the last hole at a charge of +1 is bound hardly more deeply, if at all, than one that traps itself in the perfect crystal, which gains 1.42 eV with its self-interaction avoided. So it may belong or pass to the host, and that charge may not be stable. Each charge's spin was chosen at a k-point that splits degenerate levels, and in PBEsol unless another came close there, so a higher one may be the true one. Only the nearest neighbours are listed, so longer bonds may be left out. HSE06 often makes so wide a gap too narrow, by a few tenths of an eV or, in the widest, by over 2 eV, so levels may lie further from one edge or both than is given, and one just inside the true gap may be missed. The edges' error also passes into the formation energies of charged states, and of those with a shallow or localised carrier.", "With two or more holes, this defect may have a lower structure than the search found, since the atoms around it can then bond or move in more ways than were tried. So the values that this is likeliest to change aren't given, and the others are for the structures that were found.", "The remaining notes are on the crystal's structure and ground state.", "The crystal's relaxation began in space group Pnnm with 6 atoms in the primitive cell, and ended within 0.03 Å of the higher symmetry of space group P4_2/mnm."]}, "run_times": {"this_property": ["Our DFT code, r²SCAN single point, 5 runs: from 4 s (6 atoms, 128 k-points) to 36 s (78 atoms, 1 k-point, spin-polarised, charged cell) on 4 vCPUs, summing to 1.9 min.", "Our DFT code, HSE06 single point with band energies (6 atoms, 108 k-points, bands at 2 k-points): 10 s on 16 vCPUs (AMD EPYC).", "Our DFT code, r²SCAN single point with band energies (6 atoms, 490 k-points, bands at 4 k-points): 8 s on 4 vCPUs (AMD EPYC).", "Our DFT code, r²SCAN DFPT Γ-point phonons, permittivity and Born charges with their ground state (6 atoms, 128 k-points, further k-points of its own for the field's response): 13 s on 4 vCPUs (AMD EPYC).", "pydefect, finite-size charge corrections, 11 runs: 2 to 3 s each on 4 vCPUs (AMD EPYC), summing to 27 s.", "Its runs, timed or not, include those on the perfect crystal, and any on an element, but not those behind its hull of competing phases."]}}